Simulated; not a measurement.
{"molecule": "Ga(NMe3)", "what": "The cross section and rate for the ionisation of (trimethylamine)gallium by electrons, with its polarisability, in the gas", "formula": "C3H9GaN", "ligands": {"NMe3": "trimethylamine"}, "about": "Each species is calculated as one molecule in vacuum, in its lowest form found. Molecules are chosen to fill series, and some have never been made.", "series": ["The ions of M(NMe3), in the gas", "The ions of GaL (L neutral), in the gas", "The ions of GaHₙ(NMe3), in the gas", "The ions of GaMeₙ(NMe3), in the gas", "The ions of GaClₙ(NMe3), in the gas"], "method": {"structure": "The lowest form found of the neutral, a doublet, from starts that the learned potential OrbMol-v2 proposed. It was relaxed in ωB97X-D3(BJ), in PySCF.", "cross_section": "The binary-encounter-Bethe (BEB) model of Kim and Rudd (Phys. Rev. A 50, 3954), a formula with no fitted constant, on the binding and kinetic energies of Hartree–Fock orbitals from PySCF 2.15.1. Those are in def2-TZVP. The level with the largest share (100%) of the orbital that ωB97X-D3(BJ)'s ion lacks is moved to ωB97M-V's vertical ionisation energy, as is any that lies above that, and the others keep Hartree–Fock's energies, which are often too deep. The rates depend strongly on those levels, so they're rougher than the peak. It's the total over all the ions that a collision gives, but leaves out excitation followed by autoionisation. Orbitals of like energies are listed together. Atoms beyond Ne have that basis uncontracted, and SBKJC core potentials, after Huo and Kim (Chem. Phys. Lett. 319, 576). Ionisation from those cores is left out.", "on_G₀W₀'s_levels": "The same sum, on ωB97X-D3(BJ)'s orbitals in that basis, with their binding energies from PySCF's G₀W₀ (density-fitted, by analytic continuation), and with no level moved. Each estimates a band of the photoelectron spectrum, without spin–orbit coupling, though beyond about 20 eV a real band often breaks up into satellites. Levels that DFT puts deeper than 40 eV only keep DFT's energies, and are marked so. A level's make-up is Löwdin's, in the free atoms' orbitals. Each spin has levels of its own, which only roughly stand for the ion's multiplets.", "dipole_and_polarisability": "ωB97M-V without its VV10 term, in PySCF, with all electrons in x2c-TZVPPall and diffuse functions. The polarisability is the electronic part alone, from the dipole in small static fields."}, "checks_against_measurements": ["On 13 measured peak cross sections of main-group molecules (etchants, CO2 and halides of Si, Ga, Ge and Sn), BEB on Hartree–Fock's levels is off by a mean of 1.54 Å² (20.6%), and it misses the limits that were set beforehand (20% in values, 50% in their differences, and 85% of those with the right sign). Its mean signed error is -9.8%, and its largest is 3.71 Å². Its differences between related molecules are 38% off, and 10 of the 11 that are clearly not zero have the right sign. On those 13, BEB on G₀W₀'s levels is off by 22.7%, and misses the limits too. On 7 more (alcohols, oxides of nitrogen and C2H2), which are too few to judge, the two are off by 12.5% and 20.6%, or 16.1% and 19.5% with a rough value for SiMe4.", "The rates, and the cross sections away from the peak, aren't checked.", "On 240 measured photoelectron bands up to 20 eV, of 50 small closed-shell molecules with no metal (matched in order), G₀W₀ is off by a mean of 0.24 eV (1.6%) and at most 1.0 eV, which passes the limit of 3% that was set beforehand. On 58 measured first bands of closed shells, many with heavy atoms, G₀W₀ is off by a mean of 0.15 eV (1.3%) and at most 0.5 eV, which passes the limit of 3% that was set beforehand. Radicals' aren't checked.", "On 16 measured polarisabilities (of hydrides, halides, three metallocenes and OsO4), ωB97M-V is off by a mean of 0.31 Å³ (3.6%), which passes the limit of 6% that was set beforehand, as do its trends. It had no case like this one, so this counts as unchecked."], "vertical_ionisation_energy_eV": {"ωB97M-V": 4.72, "PBE0-D3(BJ)": 4.8, "r²SCAN-D4": 4.92, "B2GP-PLYP-D3(BJ)": 4.71, "CCSD(T)": 4.77}, "Hartree–Fock_orbitals_[binding_eV,kinetic_eV,electrons]": [[4.8, 13.4, 1, "moved to the ionisation energy"], [8.6, 25.3, 1], [9.6, 31.4, 1], [12.0, 35.0, 1], [12.5, 28.8, 1], [14.4, 35.3, 4], [14.7, 29.6, 2], [15.6, 27.8, 4], [17.9, 31.1, 4], [18.7, 26.9, 2], [22.7, 38.6, 2], [26.6, 37.2, 4], [30.3, 352.6, 10], [34.4, 47.3, 2], [121.6, 166.7, 6], [177.6, 88.7, 2], [306.7, 435.9, 6], [424.5, 601.9, 2]], "BEB_cross_section_Å²": {"8 eV": 2.05, "10 eV": 3.04, "12 eV": 3.95, "15 eV": 5.2, "20 eV": 7.83, "30 eV": 11.6, "50 eV": 14.5, "70 eV": 14.9, "100 eV": 14.2, "200 eV": 11.1, "500 eV": 6.62, "1000 eV": 4.08}, "its_peak": {"eV": 66, "Å²": 14.9}, "BEB_rate_coefficient_for_Maxwellian_electrons_m³_per_s": {"kT = 2 eV": {"value": 4.7e-15, "with_the_methods'_highest_and_lowest_ionisation_energies": [4e-15, 4.7e-15]}, "kT = 3 eV": {"value": 1.5e-14, "with_the_methods'_highest_and_lowest_ionisation_energies": [1.3e-14, 1.5e-14]}, "kT = 5 eV": {"value": 4.5e-14, "with_the_methods'_highest_and_lowest_ionisation_energies": [4.1e-14, 4.5e-14]}, "kT = 10 eV": {"value": 1.4e-13, "with_the_methods'_highest_and_lowest_ionisation_energies": [1.4e-13, 1.4e-13]}}, "on_G₀W₀'s_levels": {"G₀W₀_levels_[binding_eV,kinetic_eV,electrons,make-up]": [[4.8, 14.7, 1, "97% Ga 4p"], [8.6, 33.9, 1, "48% Ga 4s, 29% N 2p"], [9.1, 37.7, 1, "38% N 2p, 34% Ga 4s"], [11.2, 30.2, 1, "46% Ga 4s, 26% N 2p"], [11.7, 26.2, 1, "59% Ga 4s"], [13.6, 35.5, 4, "52% C 2p, 30% H 1s"], [13.9, 30.7, 2, "57% C 2p, 40% H 1s"], [14.7, 28.6, 4, "60% C 2p, 35% H 1s"], [16.6, 32.1, 4, "50% C 2p, 22% H 1s"], [17.0, 27.1, 2, "47% C 2p, 25% N 2p"], [20.4, 40.3, 2, "36% H 1s, 24% C 2s"], [23.6, 84.7, 1, "40% C 2s, 26% H 1s"], [23.7, 73.2, 3, "42% C 2s, 27% H 1s"], [24.7, 325.7, 5, "91% Ga 3d"], [24.8, 353.4, 5, "99% Ga 3d"], [29.4, 47.5, 2, "43% N 2s, 25% C 2s"], [103.7, 165.7, 6, "100% Ga 3p", "DFT's"], [154.6, 88.0, 2, "100% Ga 3s", "DFT's"], [280.6, 435.5, 6, "99% C 1s", "DFT's"], [393.3, 601.4, 2, "100% N 1s", "DFT's"]], "BEB_cross_section_Å²": {"8 eV": 1.88, "10 eV": 2.85, "12 eV": 3.77, "15 eV": 5.25, "20 eV": 8.32, "30 eV": 12.6, "50 eV": 15.7, "70 eV": 16.1, "100 eV": 15.4, "200 eV": 12.1, "500 eV": 7.24, "1000 eV": 4.47}, "its_peak": {"eV": 66, "Å²": 16.1}, "BEB_rate_coefficient_for_Maxwellian_electrons_m³_per_s": {"kT = 2 eV": 4.3e-15, "kT = 3 eV": 1.4e-14, "kT = 5 eV": 4.5e-14, "kT = 10 eV": 1.5e-13}, "agreement": "Its first level, at 4.76 eV, is 2% above ωB97M-V's vertical ionisation energy without its spin–orbit shift. Its peak is 8% above that on Hartree–Fock's levels, and its rate at kT = 3 eV is 4% below theirs."}, "in_ωB97M-V": {"dipole_moment_D": 4.01, "mean_polarisability_Å³": 17.5}, "atoms_in_ωB97X-D3(BJ)_Å": "Ga 0.000 0.000 0.000; C 2.868 0.867 1.051; N 2.069 1.113 -0.149; C 1.864 2.544 -0.372; C 2.660 0.471 -1.322; H 3.878 1.315 0.968; H 2.360 1.300 1.926; H 2.960 -0.216 1.212; H 1.222 2.688 -1.252; H 1.353 2.982 0.498; H 2.825 3.074 -0.525; H 2.004 0.629 -2.192; H 3.663 0.876 -1.553; H 2.748 -0.611 -1.140", "run_times": ["ωB97X-D3(BJ) relaxations of a neutral species, with its vibrations, and its single points in four functionals and with spin–orbit coupling, and its ions at that structure, its Hartree–Fock orbitals and its dipole in small fields, in PySCF (14 atoms): 1,209 s on 4 vCPUs (Intel Xeon).", "ωB97X-D3(BJ) single points of a neutral and its cation, with the neutral's Hartree–Fock orbitals and G0W0 levels, in PySCF (14 atoms): 140 s on 4 vCPUs (AMD EPYC)."]}